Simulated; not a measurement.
{"material": "Hf0.5Zr0.5O2 with Y on 6.25% of the cation sites and Ta on 6.25% of the cation sites, as a (001) film at 0% biaxial strain", "series": ["Fluorite oxides with 2 Y on cation sites and 2 Ta on cation sites, in a cell of 32 formula units, as a (001) film at 0% strain: the host changes", "Hf0.5Zr0.5O2 with 2 X on cation sites and 2 Ta on cation sites, in a cell of 32 formula units, as a (001) film at 0% strain: the element X changes", "Hf0.5Zr0.5O2 with 2 Y on cation sites and 2 Ta on cation sites, in a cell of 32 formula units, as a (001) film: the strain changes"], "method": "Plane-wave PAW DFT in our DFT code, with static nuclei, in a neutral periodic cell of 32 formula units, Hf14Zr14Y2Ta2O64. Structures were searched with the learned potential PET-MAD, which also proposed the steps, and relaxed on r²SCAN+rVV10's forces at the k-point (¼, ¼, ¼). Values in r²SCAN, PBEsol and LDA are each relaxed again in that functional, on its own lattice, and HSE06's are single points on the r²SCAN+rVV10 structures. Energies, gaps and charges are taken on four k-points that include Γ, after a search for lower electronic states, which also tries spin in the main method, and in the others if the gap is narrow. A gap is between the last filled and the first empty level there, a defect's included. The smooth cutoff is centred at 570 eV, or 510 eV in HSE06. The film is a bulk cell with no surfaces, whose plane is held at this strain from the same composition's stress-free polar phase (positive is tensile). It can stretch and shear out of that plane. The polar phase's long axis is a, its polar and spacer layers alternate along b, and its polar axis is c. Space groups are those of the pure oxides. The starting state was tested for a plateau by relaxing its atoms further, towards 0.001 eV/Å, and then its cell if they moved, and any fall of over 0.5 meV per formula unit was kept. The reversed states and any minimum on a route weren't tested so. The cations are in one fixed quasi-random arrangement. Coordinations are Hoppe's effective ones, with their weighted bond lengths. The dopants' and vacancies' sites aren't searched again in the reversed state, so it can differ in energy. Uniform reversal is a climbing elastic band on which the rows of anions along c are held in step, as is the ions' net shift along a and b. The atoms are otherwise free. A barrier is its top over the starting state. That top wasn't tested for a second unstable direction, so a lower way may lie beside it. The polarisation is half the charge that a reversal moves along c, by Berry phases. Those phases, and the images' and the reversed state's energies, are at (¼, ¼, ¼). The steepest slope is the field along c at which the band's own path would run downhill throughout. Nothing is relaxed in a field, so it only estimates the intrinsic coercive field. Real films switch by nuclei and moving walls, at lower fields. The free path holds no atoms, and its barrier depends on the cell's size. It was searched with PET-MAD, on which its way between the saddles rests. The other methods have only the saddle that is highest in the main one.", "known_errors": ["The checks against measurements give mean differences, for r²SCAN+rVV10 unless another method is named. Our marks were set beforehand. A value's is in brackets, and changes between compositions or stresses have to be within 50% of their size, with 80% going the right way.", "The polarisation by the tetragonal route, against spontaneous ones inferred from Y-doped HfO2 films: 12% off on 3 values (mark 20%). This met our marks.", "That polarisation, against √3 times the remanent one of (111) HfO2 films with Ce, Y or Zr: 2.1 times as large on 5 values (mark 20%); the changes are 46% off; 2 of 2 go the right way. This missed our marks. A remanent value counts only the part of a film that is polar and switches.", "The steepest slope of a uniform reversal's energy against its polarisation, on the route where it's least, against the coercive fields along c of (111) HfO2 films with Ce, Y or Zr: 7.7 times as large on 5 values (mark 50%). This missed our marks. Films switch by nuclei and moving walls.", "Barriers have no measured values. Other dopants weren't checked, nor the effects of vacancies or strain.", "VASP's r²SCAN+rVV10 differs by 4% on 22 barriers (of 74 meV per formula unit on average).", "In undoped crystals, on 24 barriers (of 106 meV per formula unit on average), the differences from the RPA are 5% for r²SCAN+rVV10, 7% for r²SCAN, 5% for PBEsol, 9% for LDA and 12% for HSE06.", "The free path is searched twice, the second time harder, and the lower sound one is kept. ", "Our DFT code warns that the Berry phases' mesh is coarse, but 2×2×4 k-points changed 15 polarisations by 0.3% at most.", "Another quasi-random arrangement of the dopants changed 48 uniform barriers by 11% on average, and 37 meV per formula unit at most."], "starting_state": {"r²SCAN+rVV10": {"a_b_c_A": [5.255, 5.05, 5.073], "angles_deg": [89.7, 89.9, 90.0], "volume_per_cation_site_A3": 33.66, "by_element": {"Y": {"coordination": 6.8, "bond_A": 2.259, "bader_charge_e": 2.25}, "Hf": {"coordination": 6.7, "bond_A": 2.132, "bader_charge_e": 2.73}, "Zr": {"coordination": 6.7, "bond_A": 2.146, "bader_charge_e": 2.69}, "Ta": {"coordination": 6.6, "bond_A": 2.046, "bader_charge_e": 3.04}, "O": {"coordination": 3.4, "bond_A": 2.135, "bader_charge_e": -1.35}}, "mean_anion_shifts_from_fluorite_A": {"tetragonal_along_a": 0.352, "polar_along_c": 0.284, "antipolar_along_c": 0.28}, "mean_stress_in_the_plane_GPa": 0.0}, "gap_eV": {"r²SCAN+rVV10": 4.19, "HSE06": 5.33}}, "uniform_reversal": {"by the tetragonal structure": {"motion": "The threefold oxygens go back through their fluorite sites, and the same layers end polar.", "barrier_meV_per_formula_unit": {"r²SCAN+rVV10": 52.8, "r²SCAN": 51.1, "PBEsol": 51.1, "LDA": 49.8, "HSE06": 50.4}, "polarisation_uC_per_cm2": {"r²SCAN+rVV10": 52.9, "r²SCAN": 50.8, "PBEsol": 53.5, "LDA": 55.7}, "steepest_slope_as_a_field_there_and_back_MV_per_cm": {"r²SCAN+rVV10": [12.5, 12.6], "r²SCAN": [11.7, 11.8], "PBEsol": [12.1, 12.1], "LDA": [12.4, 12.5]}, "reversed_state's_energy_meV_per_formula_unit": {"r²SCAN+rVV10": -4.3, "r²SCAN": -4.4, "PBEsol": -4.0, "LDA": -4.2}, "r²SCAN+rVV10": {"band": "It began as a straight one by the undistorted tetragonal structure, since a band by way of the relaxed tetragonal minimum was higher.", "anions'_mean_travel_against_the_cations_A": 0.566, "effective_charge_of_an_anion_over_that_travel_e": -1.96, "images": {"charge_switched_uC_per_cm2": [0.0, 6.8, 13.8, 21.9, 33.1, 40.6, 52.6, 63.6, 71.2, 82.6, 91.6, 99.0, 105.8], "energy_meV_per_formula_unit": [0.0, 7.2, 24.5, 43.2, 52.7, 50.5, 46.5, 48.2, 50.1, 41.8, 21.5, 3.2, -4.3], "largest_force_left_eV_per_A": 0.04}}, "top": {"r²SCAN+rVV10": {"a_b_c_A": [5.255, 5.05, 5.082], "angles_deg": [89.5, 89.7, 90.0], "volume_per_cation_site_A3": 33.72, "by_element": {"Y": {"coordination": 7.3, "bond_A": 2.288, "bader_charge_e": 2.26}, "Hf": {"coordination": 6.3, "bond_A": 2.121, "bader_charge_e": 2.73}, "Zr": {"coordination": 6.4, "bond_A": 2.137, "bader_charge_e": 2.69}, "Ta": {"coordination": 5.1, "bond_A": 1.981, "bader_charge_e": 3.02}, "O": {"coordination": 3.1, "bond_A": 2.124, "bader_charge_e": -1.35}}, "mean_anion_shifts_from_fluorite_A": {"tetragonal_along_a": 0.299, "polar_along_c": 0.099, "antipolar_along_c": 0.074}, "mean_stress_in_the_plane_GPa": -0.6}, "gap_eV": {"r²SCAN+rVV10": 4.39, "HSE06": 5.54}}}, "with the layers changing roles": {"motion": "The spacer layers turn polar as the polar ones turn into spacers. Halfway is the Pbcn structure, or the tetragonal one where the antipolar shift vanishes.", "barrier_meV_per_formula_unit": {"r²SCAN+rVV10": 52.9, "r²SCAN": 51.4, "PBEsol": 51.1, "LDA": 49.6, "HSE06": 50.6}, "polarisation_uC_per_cm2": {"r²SCAN+rVV10": 53.1, "r²SCAN": 51.0, "PBEsol": 53.7, "LDA": 55.9}, "steepest_slope_as_a_field_there_and_back_MV_per_cm": {"r²SCAN+rVV10": [12.4, 12.1], "r²SCAN": [12.1, 11.1], "PBEsol": [12.1, 11.5], "LDA": [12.2, 12.3]}, "reversed_state's_energy_meV_per_formula_unit": {"r²SCAN+rVV10": -2.5, "r²SCAN": -2.6, "PBEsol": -2.4, "LDA": -2.3}, "antipolar_shift_near_halfway_A": {"r²SCAN+rVV10": 0.01, "r²SCAN": 0.01, "PBEsol": 0.01, "LDA": 0.01}, "r²SCAN+rVV10": {"anions'_mean_travel_against_the_cations_A": 0.568, "effective_charge_of_an_anion_over_that_travel_e": -1.96, "images": {"charge_switched_uC_per_cm2": [0.0, 9.3, 20.2, 34.1, 42.4, 50.6, 58.4, 59.9, 68.0, 78.7, 89.5, 98.4, 106.3], "energy_meV_per_formula_unit": [0.0, 12.7, 39.7, 52.9, 50.2, 47.2, 47.6, 48.4, 50.0, 46.8, 29.7, 7.6, -2.5], "largest_force_left_eV_per_A": 0.04}}, "top": {"r²SCAN+rVV10": {"a_b_c_A": [5.255, 5.05, 5.082], "angles_deg": [89.6, 89.5, 90.0], "volume_per_cation_site_A3": 33.72, "by_element": {"Y": {"coordination": 7.3, "bond_A": 2.29, "bader_charge_e": 2.26}, "Hf": {"coordination": 6.3, "bond_A": 2.122, "bader_charge_e": 2.73}, "Zr": {"coordination": 6.4, "bond_A": 2.138, "bader_charge_e": 2.69}, "Ta": {"coordination": 5.2, "bond_A": 1.981, "bader_charge_e": 3.02}, "O": {"coordination": 3.1, "bond_A": 2.125, "bader_charge_e": -1.35}}, "mean_anion_shifts_from_fluorite_A": {"tetragonal_along_a": 0.298, "polar_along_c": 0.094, "antipolar_along_c": 0.072}, "mean_stress_in_the_plane_GPa": -0.6}, "gap_eV": {"r²SCAN+rVV10": 4.39, "HSE06": 5.55}}}, "across the cation planes": {"motion": "The threefold oxygens go on through a plane of cations, by the Pbcm structure. That moves charge the opposite way to the other two routes.", "barrier_meV_per_formula_unit": {"r²SCAN+rVV10": 146.9, "r²SCAN": 160.0, "PBEsol": 150.1, "LDA": 146.8, "HSE06": 178.5}, "polarisation_uC_per_cm2": {"r²SCAN+rVV10": 67.6, "r²SCAN": 69.0, "PBEsol": 67.3, "LDA": 67.1}, "steepest_slope_as_a_field_there_and_back_MV_per_cm": {"r²SCAN+rVV10": [15.9, 16.0], "r²SCAN": [16.8, 16.9], "PBEsol": [16.6, 16.8], "LDA": [16.9, 17.1]}, "reversed_state's_energy_meV_per_formula_unit": {"r²SCAN+rVV10": 0.1, "r²SCAN": 0.1, "PBEsol": 0.0, "LDA": -0.2}, "r²SCAN+rVV10": {"anions'_mean_travel_against_the_cations_A": 0.7, "effective_charge_of_an_anion_over_that_travel_e": -2.03, "images": {"charge_switched_uC_per_cm2": [0.0, 8.1, 18.9, 32.9, 49.3, 67.2, 85.5, 102.0, 116.0, 126.9, 135.1], "energy_meV_per_formula_unit": [0.0, 9.3, 39.3, 85.6, 129.2, 146.7, 129.2, 86.5, 39.9, 9.4, 0.1], "largest_force_left_eV_per_A": 0.03}}, "top": {"r²SCAN+rVV10": {"a_b_c_A": [5.255, 5.05, 4.957], "angles_deg": [90.1, 89.9, 90.0], "volume_per_cation_site_A3": 32.89, "by_element": {"Y": {"coordination": 6.6, "bond_A": 2.271, "bader_charge_e": 2.24}, "Hf": {"coordination": 6.3, "bond_A": 2.124, "bader_charge_e": 2.72}, "Zr": {"coordination": 6.2, "bond_A": 2.131, "bader_charge_e": 2.68}, "Ta": {"coordination": 5.8, "bond_A": 2.0, "bader_charge_e": 3.02}, "O": {"coordination": 3.0, "bond_A": 2.11, "bader_charge_e": -1.34}}, "mean_anion_shifts_from_fluorite_A": {"tetragonal_along_a": 0.369, "polar_along_c": 0.618, "antipolar_along_c": 0.617}, "mean_stress_in_the_plane_GPa": 0.8}, "gap_eV": {"r²SCAN+rVV10": 4.22, "HSE06": 5.27}}}}, "easiest_uniform_route": {"r²SCAN+rVV10": "by the tetragonal structure or with the layers changing roles (within 2 meV)", "r²SCAN": "by the tetragonal structure or with the layers changing roles (within 2 meV)", "PBEsol": "by the tetragonal structure or with the layers changing roles (within 2 meV)", "LDA": "with the layers changing roles or by the tetragonal structure (within 2 meV)", "HSE06": "by the tetragonal structure or with the layers changing roles (within 2 meV)"}, "lowest_free_path_found": {"search": "PET-MAD relaxed 14 paths, towards 3 reversed states. The one that was kept, by its r²SCAN+rVV10 top, began as the route across the cation planes, taken by single rows of oxygen. It has 8 high summits in PET-MAD, of which r²SCAN+rVV10 refined 1.", "barrier_meV_per_formula_unit": {"r²SCAN+rVV10": 36.8, "r²SCAN": 37.3, "PBEsol": 33.5, "LDA": 35.9, "HSE06": 39.7}, "PET-MAD": {"deepest_well_on_the_way_under_both_polar_states_meV_per_formula_unit": 14}, "r²SCAN+rVV10": {"barrier_eV_per_cell": 1.18, "barrier_over_the_lowest_uniform_one": 0.7, "rows_of_oxygen_at_the_top": {"under a fifth of the way": 0, "on their way": 4, "over four fifths of the way": 4}}, "top": {"r²SCAN+rVV10": {"a_b_c_A": [5.255, 5.05, 5.086], "angles_deg": [92.8, 90.0, 90.0], "volume_per_cation_site_A3": 33.71, "by_element": {"Y": {"coordination": 6.8, "bond_A": 2.262, "bader_charge_e": 2.25}, "Hf": {"coordination": 6.6, "bond_A": 2.128, "bader_charge_e": 2.72}, "Zr": {"coordination": 6.7, "bond_A": 2.144, "bader_charge_e": 2.69}, "Ta": {"coordination": 6.7, "bond_A": 2.051, "bader_charge_e": 3.04}, "O": {"coordination": 3.3, "bond_A": 2.131, "bader_charge_e": -1.35}}, "mean_anion_shifts_from_fluorite_A": {"tetragonal_along_a": 0.298, "polar_along_c": 0.852, "antipolar_along_c": 0.853}, "mean_stress_in_the_plane_GPa": 0.6}, "gap_eV": {"r²SCAN+rVV10": 4.2, "HSE06": 5.32}}}, "changes": {"from": "Hf0.5Zr0.5O2 with Y on 6.25% of the cation sites and Ta on 6.25% of the cation sites, stress-free", "the barrier to uniform reversal by the tetragonal structure, in meV per formula unit": {"r²SCAN+rVV10": -0.1, "r²SCAN": -0.4, "PBEsol": 0.4, "LDA": 4.1, "HSE06": -0.2, "methods_agree_on_the_sign": "too close to tell"}, "the barrier to uniform reversal with the layers changing roles, in meV per formula unit": "Not compared, as the two cases' bands pass by different structures halfway.", "the barrier to uniform reversal across the cation planes, in meV per formula unit": {"r²SCAN+rVV10": 3.1, "r²SCAN": 3.8, "PBEsol": 3.4, "LDA": 2.9, "HSE06": 3.2, "methods_agree_on_the_sign": "yes"}, "the barrier on the lowest free path found, in meV per formula unit": {"r²SCAN+rVV10": -10.1, "r²SCAN": -8.3, "PBEsol": -11.7, "LDA": -6.7, "HSE06": -5.0, "methods_agree_on_the_sign": "yes", "note": "The two paths lead to different reversed states, by different routes, which the methods can rank differently."}, "the polarisation that reverses by the tetragonal structure, in μC/cm²": {"r²SCAN+rVV10": -0.2, "r²SCAN": -0.2, "PBEsol": -0.2, "LDA": -0.3, "methods_agree_on_the_sign": "too close to tell"}, "the polarisation that reverses across the cation planes, in μC/cm²": {"r²SCAN+rVV10": 0.2, "r²SCAN": 0.2, "PBEsol": 0.2, "LDA": 0.2, "methods_agree_on_the_sign": "too close to tell"}}, "r²SCAN+rVV10_structure_at_the_top_by_the_tetragonal_structure": {"cell_A": [[10.511, 0.0, 0.0], [0.0, 10.101, 0.0], [0.053, 0.081, 10.164]], "fractional_positions": {"Y": "0.0058 0.0018 0.0164; 0.5053 0.4942 0.5155", "Hf": "0.0072 0.0057 0.5107; 0.9970 0.2464 0.7596; 0.0071 0.5046 0.5121; 0.9934 0.7501 0.2641; 0.2580 0.2484 0.5093; 0.2549 0.7479 0.5085; 0.4982 0.2465 0.2644; 0.4939 0.2432 0.7617; 0.5054 0.5040 0.0111; 0.5010 0.7460 0.2593; 0.7518 0.0011 0.7660; 0.7571 0.2488 0.0116; 0.7550 0.2474 0.5196; 0.7578 0.7556 0.0137", "Zr": "0.9911 0.2508 0.2639; 0.0008 0.5016 0.0129; 0.9912 0.7484 0.7626; 0.2466 0.0030 0.2591; 0.2421 0.0039 0.7589; 0.2568 0.2433 0.0058; 0.2425 0.5029 0.7624; 0.2575 0.7515 0.0153; 0.5084 0.0031 0.0141; 0.5030 0.9989 0.5112; 0.7468 0.0068 0.2643; 0.7427 0.5042 0.2626; 0.7490 0.4988 0.7631; 0.7545 0.7445 0.5110", "Ta": "0.2445 0.5006 0.2589; 0.4901 0.7446 0.7597", "O": "0.1486 0.1349 0.1434; 0.1032 0.1404 0.3921; 0.1473 0.1304 0.6355; 0.1134 0.1409 0.8844; 0.0880 0.3925 0.1612; 0.1637 0.3956 0.3989; 0.0956 0.3819 0.6472; 0.1600 0.3904 0.9068; 0.1570 0.6227 0.1432; 0.1018 0.6377 0.3903; 0.1477 0.6303 0.6370; 0.0977 0.6335 0.8920; 0.1084 0.8713 0.1594; 0.1629 0.8945 0.4118; 0.0858 0.8877 0.6555; 0.1642 0.8827 0.9007; 0.3978 0.1295 0.1374; 0.3525 0.1071 0.3935; 0.3967 0.1223 0.6369; 0.3578 0.1104 0.8890; 0.3318 0.3769 0.1524; 0.4006 0.3515 0.3977; 0.3446 0.3677 0.6532; 0.4127 0.3596 0.9061; 0.4002 0.6222 0.1404; 0.3424 0.6108 0.3823; 0.3952 0.6301 0.6457; 0.3499 0.6157 0.8914; 0.3545 0.8756 0.1456; 0.4120 0.8512 0.4057; 0.3388 0.8654 0.6527; 0.4177 0.8560 0.8982; 0.6457 0.1322 0.1397; 0.6005 0.1292 0.3899; 0.6486 0.1162 0.6377; 0.6052 0.1420 0.8931; 0.5829 0.3895 0.1580; 0.6618 0.3764 0.3989; 0.6063 0.3678 0.6602; 0.6629 0.4009 0.9170; 0.6490 0.6303 0.1337; 0.6083 0.6359 0.3849; 0.6465 0.6305 0.6471; 0.5916 0.6457 0.8883; 0.5995 0.8825 0.1530; 0.6601 0.8886 0.4078; 0.5815 0.8740 0.6607; 0.6606 0.8969 0.9094; 0.8885 0.1313 0.1434; 0.8520 0.1189 0.3944; 0.9000 0.1184 0.6397; 0.8528 0.1260 0.8840; 0.8402 0.3749 0.1481; 0.9109 0.3649 0.4085; 0.8476 0.3635 0.6546; 0.9105 0.3650 0.9009; 0.9012 0.6282 0.1378; 0.8549 0.6174 0.3892; 0.8980 0.6169 0.6387; 0.8458 0.6189 0.8922; 0.8478 0.8710 0.1538; 0.9114 0.8656 0.4041; 0.8347 0.8638 0.6513; 0.8994 0.8634 0.8952"}}, "run_times": ["tighter r²SCAN+rVV10 relaxations of the phases in our DFT code, 7 runs (96 atoms): 58 to 121 s each on 8 vCPUs (AMD EPYC, AMD EPYC 9755).", "one route's r²SCAN+rVV10 relaxations and elastic bands in our DFT code, with starts and steps from PET-MAD, 4 runs (96 atoms): 867 to 1,189 s each on 8 vCPUs (AMD EPYC 9755).", "a search for paths with PET-MAD, and its r²SCAN+rVV10 saddles in our DFT code, 2 runs (96 atoms): 829 to 1,225 s each on 16 vCPUs (AMD EPYC).", "r²SCAN+rVV10 single points in our DFT code, with a search for lower electronic states and Bader charges (96 atoms): 2,920 s on 8 vCPUs (AMD EPYC 9755).", "the phases, bands and saddle relaxed again in r²SCAN, in our DFT code, with steps from PET-MAD (96 atoms): 2,261 s on 8 vCPUs (AMD EPYC).", "tighter r²SCAN relaxations of the phases in our DFT code (96 atoms): 461 s on 8 vCPUs (AMD EPYC 9755).", "r²SCAN single points in our DFT code, with a search for lower electronic states (96 atoms): 1,325 s on 8 vCPUs (AMD EPYC 9755).", "the phases, bands and saddle relaxed again in PBEsol, in our DFT code, with steps from PET-MAD (96 atoms): 997 s on 8 vCPUs (AMD EPYC).", "tighter PBEsol relaxations of the phases in our DFT code (96 atoms): 268 s on 8 vCPUs (Intel Xeon).", "PBEsol single points in our DFT code, with a search for lower electronic states (96 atoms): 290 s on 8 vCPUs (AMD EPYC 9755).", "the phases, bands and saddle relaxed again in LDA, in our DFT code, with steps from PET-MAD (96 atoms): 1,815 s on 8 vCPUs (AMD EPYC).", "tighter LDA relaxations of the phases in our DFT code (96 atoms): 216 s on 8 vCPUs (AMD EPYC 9755).", "LDA single points in our DFT code, with a search for lower electronic states (96 atoms): 206 s on 8 vCPUs (AMD EPYC 9755).", "HSE06 single points in our DFT code, with a search for lower electronic states (96 atoms): 84 s on one H100.", "r²SCAN+rVV10 single points in our DFT code, with a search for lower electronic states and Berry phases (96 atoms): 2,051 s on 8 vCPUs (AMD EPYC).", "r²SCAN single points in our DFT code, with a search for lower electronic states and Berry phases (96 atoms): 3,136 s on 8 vCPUs (AMD EPYC 9755).", "PBEsol single points in our DFT code, with a search for lower electronic states and Berry phases (96 atoms): 670 s on 8 vCPUs (AMD EPYC 9755).", "LDA single points in our DFT code, with a search for lower electronic states and Berry phases (96 atoms): 563 s on 8 vCPUs (AMD EPYC 9755)."]}